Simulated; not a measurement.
{"formula": "Li2MgMnF6", "space_group": "R3", "property": "band gap", "method": {"name": "HSE06, without phonons or spin–orbit coupling", "program": "dft"}, "notes": ["The least direct gap is taken within one spin.", "HSE06's band edges were sought on its k-mesh, at points where the ground state's bands lie at or near their edges, and where its own levels pointed to a narrower gap. So a place that symmetry doesn't fix is usually taken from those bands, and is only rough.", "Excitations within a partly filled d shell can absorb light far below this gap.", "Coordinates of k are in the reciprocal axes of the conventional cell.", "The remaining notes are on the crystal's structure and ground state.", "r²SCAN+U can choose the wrong magnetic order, or give one to a crystal that really has none."], "caution": "The crystal's structure or ground state is in some doubt; see the notes after the results.", "values": {"band_gap_eV": 5.96, "gap_type": "indirect, but nearly direct", "valence_top_at": "near k = (0, 0, 0.52)", "conduction_bottom_at": "Γ", "least_direct_gap_eV": 5.99, "least_direct_gap_at": "Γ", "sizes_of_the_largest_moments_within_atomic_spheres_μB": {"Mn": 4.24}}, "structure": {"cell": {"a": 5.105, "c": 13.91}, "sites": [["Li", "3a", 0, 0, 0], ["Li", "3a", 0, 0, 0.4947], ["Mg", "3a", 0, 0, 0.703], ["Mn", "3a", 0, 0, 0.2083], ["F", "9b", 0.0155, 0.307, 0.6093], ["F", "9b", 0.0187, 0.6717, 0.7716]], "relaxed_in": "r²SCAN+U (U = 1.7 eV on Mn)", "starting_structure": "a calculated one from the Alexandria database"}, "ground_state": {"method": "r²SCAN+U", "program": "dft", "energy_above_hull_meV_per_atom": 19, "band_gap_eV": 4.76, "magnetic_order": "ferromagnetic", "kind_of_order_is_decided_in_this_method": false}, "notes_on_the_results": {"notes": ["At their nearest, the two edges' k-points lie 0.24 Å⁻¹ apart.", "Both edges belong to the majority spin.", "The remaining notes are on the crystal's structure and ground state.", "The magnetic order is undecided, since the lowest states are too close to rank with confidence.", "The gap depends on the order: in r²SCAN+U and on the same k-points, another state, with opposed spins and no net moment, has a gap that is 0.31 eV wider."], "on_the_method": {"known_error": "We have no test on such salts of divalent manganese, and in our tests on ten ionic halides without moments, to which it gave 4 to 6 eV, HSE06 was 1.1 to 2.6 eV narrower than the measured band gap."}}, "run_times": {"this_property": ["HSE06 single point with band energies (10 atoms, 4×4×4 k-mesh, bands at 2 k-points, spin-polarised): 65 s on 16 vCPUs (Intel Xeon)."]}}